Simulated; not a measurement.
{"formula": "Fe3Al2Si4", "space_group": "Cmcm", "property": "relaxed structure and ground state", "method": {"name": "RPBE", "program": "dft", "in_general": "The crystal is relaxed with density functional theory in a plane-wave PAW code, using RPBE, a GGA functional, with spin. DFT starts from a learned potential's guess (PET-MAD or PET-OMat) where that lies near the starting structure, and from the starting structure too where the guess goes far. A few collinear magnetic orders are tried wherever a moment survives, and the relaxation keeps the starting symmetry unless such an order lowers it. All this is at 0 K, for perfectly ordered crystals, without zero-point energy, spin–orbit coupling, a Hubbard U or long-range dispersion forces."}, "values": {"volume_Å3_per_atom": 12.73, "density_g_per_cm3": 4.84, "formation_energy_eV_per_atom": -0.376, "band_gap_eV": 0.0, "magnetic_order": "none"}, "structure": {"cell": {"a": 3.676, "b": 12.293, "c": 10.139}, "sites": [["Fe", "4c", 0, 0.1473, 0.25], ["Fe", "8f", 0, 0.3501, 0.1255], ["Al", "8f", 0, 0.4424, 0.6092], ["Si", "4c", 0, 0.7589, 0.25], ["Si", "4c", 0, 0.9543, 0.25], ["Si", "8f", 0, 0.1806, 0.0134]], "relaxed_in": "RPBE", "starting_structure": "a measured one from the Crystallography Open Database", "before_relaxation": {"space_group": "Cmcm", "cell": {"a": 3.669, "b": 12.385, "c": 10.147}, "sites": [["Fe", "4c", 0, 0.1472, 0.25], ["Fe", "8f", 0, 0.351, 0.1254], ["Al", "8f", 0, 0.4425, 0.6086], ["Si", "4c", 0, 0.7604, 0.25], ["Si", "4c", 0, 0.9552, 0.25], ["Si", "8f", 0, 0.1809, 0.015]]}}, "measured": ["Measured at 293 K: a = 3.669 Å, b = 12.385 Å and c = 10.147 Å (Yanson et al., Acta Crystallographica C, 1996; COD 2005762). The relaxed volume is 0.6% smaller. In the measured cell, the relaxed fractional coordinates put every atom within 0.02 Å of its measured place."], "notes_on_the_results": {"notes": ["Relaxed Fe₃Al₂Si₄: space group Cmcm, 18 atoms in the primitive cell, 12.73 Å³ per atom, 4.84 g/cm³", "Neighbours: Fe1 has 5 Si (2 at 2.29, 1 at 2.37 and 2 at 2.43 Å), 4 Al at 2.58 Å and 2 Fe at 2.79 Å. Fe2 has 7 Si at 2.35 to 2.57 Å, 2 Fe at 2.52 and 2.79 Å and 2 Al at 2.56 and 2.64 Å. Al has 4 Fe (1 at 2.56, 2 at 2.58 and 1 at 2.64 Å), 5 Si (2 at 2.57, 2 at 2.65 and 1 at 2.86 Å) and 2 Al at 2.63 and 2.85 Å. Si1 has 6 Fe (2 at 2.29 and 4 at 2.50 Å), 3 Si (1 at 2.40 and 2 at 2.77 Å) and 2 Al at 2.86 Å. Si2 has 5 Fe (1 at 2.37 and 4 at 2.57 Å), 1 Si at 2.40 Å and 4 Al at 2.65 Å. Si3 has 4 Fe (2 at 2.35, 1 at 2.37 and 1 at 2.43 Å), 3 Si (2 at 2.52 and 1 at 2.77 Å) and 2 Al at 2.57 Å.", "Formation energy: −0.376 eV per atom, from ferromagnetic bcc Fe (space group Im-3m), fcc Al (space group Fm-3m) and Si (space group Fd-3m).", "Magnetism: no moments. No lower state came from starting with parallel or opposed spins.", "Band gap (RPBE): none, so it is a metal. Its electrons could fill whole bands, but these overlap the next by at least 1.39 eV. The density of states at the Fermi level, averaged over about 0.1 eV, is 0.23 per eV per atom."]}, "run_times": {"this_calculation": ["RPBE single point, 14 runs (18 atoms): from 11 s (180 k-points, light settings) to 42 s (144 k-points, spin-polarised, light settings) on 4 vCPUs (AMD EPYC), summing to 6.0 min.", "RPBE single point, 6 runs (spin-polarised, light settings): from 5 s to 17 s (both of those: 18 atoms, 180 k-points) on 16 vCPUs, summing to 78 s.", "RPBE relaxation (18 atoms, 180 k-points, 7 steps): 11 s on 16 vCPUs (AMD EPYC).", "RPBE single point with band energies (18 atoms, 192 k-points, bands at 168 k-points): 14 s on 16 vCPUs (Intel Xeon).", "Together these used 52 vCPU-minutes."]}}